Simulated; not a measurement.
{"series": "Loss of a proton from Hf(IV) with n × silicate, at a net charge of 0", "what_changes": "the number of ligands, n", "about": "These values are gathered from the members' own records, and the series may have further members that aren't given here. A pair of members is compared in the methods that have both. The methods disagree on it if two put it in opposite orders, each by more than any stated margin, and it's otherwise too close to tell if one is within that margin. Signs are counted likewise. A percentage is null where the mean size is within the margin. Agreement between methods doesn't show that they're right.", "quantities": [{"quantity": "pKa, with 12 outer waters", "methods_and_checks": ["Single points in def2-TZVPD and SMD water, with any CCSD(T) in a local approximation (DLPNO) and near its basis limit, on B3LYP-D4's structures and vibrations of the lowest forms that a learned potential proposed, at 25 °C. Any CCSD(T) has ωB97M-V's outer waters. All methods share their arrangements, which scatter by about 6 kJ/mol a solute, so small differences between members may be chance. Against 183 pKa values of complexes and oxoacids that were measured, or follow from measured constants, ωB97M-V's values with 12 outer waters were 1.6 powers of ten off on average (26% of their mean size), with a mean error of −0.3. The other methods' average misses were: PBE0-D3(BJ) 2.2, r²SCAN-D4 2.6, CCSD(T) 2.1 (on 81). Between like-charged cases that differ only in the ion or the ligand, the 1548 changes were off by 55% of their measured mean size, and 90% of the 1221 of a power of ten or more had the right sign. Within one oxidation state, the 563 changes were off by 80% of their measured mean size, and 85% of the 362 of a power of ten or more had the right sign. The check of ωB97M-V, whose marks were 2 powers of ten, 50% and 85%, was missed. "], "members": [{"member": "n = 1", "note": "[Hf(H₃SiO₄)(OH)₃(H₂O)₂] ⇌ [Hf(H₃SiO₄)(OH)₄(H₂O)]⁻ + H⁺.", "ωB97M-V": 5.2, "PBE0-D3(BJ)": 4.4, "r²SCAN-D4": 4.0, "CCSD(T)": 5.8}, {"member": "n = 2", "note": "[Hf(H₃SiO₄)₂(OH)₂(H₂O)₂] ⇌ [Hf(H₃SiO₄)₂(OH)₃(H₂O)]⁻ + H⁺.", "ωB97M-V": 5.1, "PBE0-D3(BJ)": 4.3, "r²SCAN-D4": 2.9}], "agreement": {"margin": 0.5, "all methods": {"on_each_member's_sign": {"agree": 2, "disagree": 0}, "on_each_pair's_order": {"agree": 0, "disagree": 0, "too_close_to_tell": 1}}, "PBE0-D3(BJ) against ωB97M-V": {"on_each_member's_sign": {"agree": 2, "disagree": 0}, "on_each_pair's_order": {"agree": 0, "disagree": 0, "too_close_to_tell": 1}, "mean_difference": -0.8, "mean_absolute_difference_as_percent_of_the_mean_size": 15.5, "mean_absolute_difference_in_changes_between_members_as_percent_of_their_mean_size": null}, "r²SCAN-D4 against ωB97M-V": {"on_each_member's_sign": {"agree": 2, "disagree": 0}, "on_each_pair's_order": {"agree": 0, "disagree": 0, "too_close_to_tell": 1}, "mean_difference": -1.7, "mean_absolute_difference_as_percent_of_the_mean_size": 33.0, "mean_absolute_difference_in_changes_between_members_as_percent_of_their_mean_size": null}}}, {"quantity": "pKa, with no outer waters", "methods_and_checks": ["Single points in def2-TZVPD and SMD water, with any CCSD(T) in a local approximation (DLPNO) and near its basis limit, on B3LYP-D4's structures and vibrations of the lowest forms that a learned potential proposed, at 25 °C. Each species' form was chosen by ωB97M-V, allowing for outer waters, and so needn't be its lowest without them, or in another method. Against 184 pKa values of complexes and oxoacids that were measured, or follow from measured constants, ωB97M-V's values with no outer waters were 3.7 powers of ten off on average (61% of their mean size), with a mean error of −1.6. The other methods' average misses were: PBE0-D3(BJ) 3.7, r²SCAN-D4 3.6, LC-ωPBE-D3(BJ) 3.8, CCSD(T) 4.3 (on 98). Between like-charged cases that differ only in the ion or the ligand, the 1583 changes were off by 91% of their measured mean size, and 87% of the 1256 of a power of ten or more had the right sign. Within one oxidation state, the 564 changes were off by 118% of their measured mean size, and 85% of the 363 of a power of ten or more had the right sign. The check of ωB97M-V, whose marks were 2 powers of ten, 50% and 85%, was missed. "], "members": [{"member": "n = 1", "note": "[Hf(H₃SiO₄)(OH)₃(H₂O)₂] ⇌ [Hf(H₃SiO₄)(OH)₄(H₂O)]⁻ + H⁺.", "ωB97M-V": 5.6, "PBE0-D3(BJ)": 8.8, "r²SCAN-D4": 7.4, "LC-ωPBE-D3(BJ)": 8.4, "CCSD(T)": 7.9}, {"member": "n = 2", "note": "[Hf(H₃SiO₄)₂(OH)₂(H₂O)₂] ⇌ [Hf(H₃SiO₄)₂(OH)₃(H₂O)]⁻ + H⁺.", "ωB97M-V": 5.3, "PBE0-D3(BJ)": 7.9, "r²SCAN-D4": 6.6, "LC-ωPBE-D3(BJ)": 8.2}], "agreement": {"margin": 0.5, "all methods": {"on_each_member's_sign": {"agree": 2, "disagree": 0}, "on_each_pair's_order": {"agree": 0, "disagree": 0, "too_close_to_tell": 1}}, "PBE0-D3(BJ) against ωB97M-V": {"on_each_member's_sign": {"agree": 2, "disagree": 0}, "on_each_pair's_order": {"agree": 0, "disagree": 0, "too_close_to_tell": 1}, "mean_difference": 2.9, "mean_absolute_difference_as_percent_of_the_mean_size": 53.2, "mean_absolute_difference_in_changes_between_members_as_percent_of_their_mean_size": null}, "r²SCAN-D4 against ωB97M-V": {"on_each_member's_sign": {"agree": 2, "disagree": 0}, "on_each_pair's_order": {"agree": 0, "disagree": 0, "too_close_to_tell": 1}, "mean_difference": 1.55, "mean_absolute_difference_as_percent_of_the_mean_size": 28.4, "mean_absolute_difference_in_changes_between_members_as_percent_of_their_mean_size": null}, "LC-ωPBE-D3(BJ) against ωB97M-V": {"on_each_member's_sign": {"agree": 2, "disagree": 0}, "on_each_pair's_order": {"agree": 0, "disagree": 0, "too_close_to_tell": 1}, "mean_difference": 2.85, "mean_absolute_difference_as_percent_of_the_mean_size": 52.3, "mean_absolute_difference_in_changes_between_members_as_percent_of_their_mean_size": null}}}]}